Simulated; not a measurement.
{"formula": "RbTmO2", "space_group": "R-3m", "property": "phonon spectrum", "method": {"name": "harmonic phonons by finite displacements in r²SCAN", "program": "Our DFT code for the forces and phonopy 4.13 for the interpolation, with our own scripts for the force constants and sums", "known_error": "In our tests of r²SCAN on insulators without moments, the highest optical frequency at Γ, without any longitudinal shift, was typically 1.3% from the measured one (91 crystals) and the entropy at 298 K 1.2% (62), with nine in ten within about 6 and 4%, but one soft polar mode was 30% too low."}, "notes": ["The force constants are from frozen waves at 8 distinct wavevectors, on a superlattice that is at least 13 Å across.", "The LO–TO splitting is from Born charges and ε∞ found by perturbation theory in our DFT code with r²SCAN.", "The optical frequencies at Γ are without the shift of the longitudinal modes.", "The sums over the modes are given whether or not the crystal survives to each temperature, and leave out anharmonicity and thermal expansion.", "The sums also lack the part of the 4f electrons that are held in the core.", "An instability between the calculated wavevectors could be missed, as could a weak one to a uniform strain.", "The Debye temperature is that of a Debye spectrum with the same mean frequency, and can lie far from the usual one, which rests on the sound waves.", "The dispersion's lines are in the reciprocal axes of the conventional cell, and run from Γ up to the wave that doubles the primitive cell. A point with * is interpolated, which is least sure for the lowest branches, and can make a real mode imaginary. At ζ = 0 the longitudinal modes have their shift for that direction.", "Wavevectors q are in the reciprocal axes of the conventional cell.", "Our tests of these vibrations against measurement had no crystal with a partly filled 4f shell in the core.", "The remaining notes are on the crystal's structure and ground state.", "Tm is calculated as trivalent, with its 4f electrons held in the core, so their moment and levels are left out. Its PAW file is pslibrary's, regenerated with an added f projector that was set by agreement with VASP.", "Tm's empty 4f level may really lie below the conduction band, and narrow the gap.", "The gap in r²SCAN is usually too narrow, unless a real 4f level lies inside it."], "values": {"has_imaginary_modes": false, "highest_frequency_cm-1": 525, "optical_frequencies_at_gamma_cm-1": [70, 70, 149, 244, 244, 346, 375, 375, 497], "highest_longitudinal_frequency_at_gamma_cm-1": 509, "frequencies_at_zone_boundary_cm-1": {"q = (0, 0, 3/2)": [42, 42, 60, 60, 98, 145, 248, 248, 372, 372, 500, 504], "q = (0, 1/2, 1)": [82, 87, 108, 113, 146, 205, 306, 313, 349, 350, 395, 519], "q = (1/2, 0, 1/2)": [83, 101, 113, 114, 138, 203, 317, 337, 338, 347, 402, 509]}, "dispersion_cm-1": {"(ζ, 0, 0)": {"ζ = 0": [0, 0, 0, 70, 71, 149, 244, 346, 375, 375, 497, 509], "ζ = 3/8*": [79, 84, 108, 129, 132, 188, 303, 309, 355, 371, 402, 517], "ζ = 3/4": [70, 75, 90, 110, 129, 154, 279, 295, 364, 369, 444, 510], "ζ = 9/8*": [56, 66, 69, 87, 90, 140, 258, 317, 353, 368, 482, 505], "ζ = 3/2": [82, 87, 108, 113, 146, 205, 306, 313, 349, 350, 395, 519]}, "(ζ, ζ, 0)": {"ζ = 0": [0, 0, 0, 70, 71, 149, 244, 346, 375, 375, 497, 509], "ζ = 1/6*": [68, 77, 106, 115, 139, 158, 292, 298, 365, 398, 407, 518], "ζ = 1/4": [87, 99, 123, 127, 142, 189, 295, 329, 359, 381, 391, 503], "ζ = 1/3*": [96, 102, 118, 126, 177, 178, 316, 331, 333, 390, 401, 492], "ζ = 1/2": [82, 87, 108, 113, 146, 205, 306, 313, 349, 350, 395, 519]}, "(0, 0, ζ)": {"ζ = 0": [0, 0, 0, 70, 70, 177, 244, 244, 375, 375, 497, 506], "ζ = 3/8*": [14, 14, 32, 69, 69, 174, 245, 245, 374, 374, 497, 505], "ζ = 3/4*": [28, 28, 62, 66, 66, 165, 246, 246, 373, 373, 498, 505], "ζ = 9/8*": [38, 38, 63, 63, 86, 152, 248, 248, 372, 372, 499, 504], "ζ = 3/2": [42, 42, 60, 60, 98, 145, 248, 248, 372, 372, 500, 504]}}, "density_of_states": {"bin_width_cm-1": 40, "percent_of_modes": [0, 7, 23, 13, 6, 1, 2, 12, 10, 12, 5, 1, 8, 1]}, "mean_frequency_cm-1": 246, "mean_frequency_by_element_cm-1": {"Rb": 103, "Tm": 139, "O": 371}, "debye_temperature_of_the_mean_frequency_K": 472, "widest_gap_cm-1": 39, "branch_groups": [{"branches": 6, "range_cm-1": [0, 205], "kinetic_energy_percent": {"Rb": 50, "Tm": 47}}, {"branches": 6, "range_cm-1": [244, 525], "kinetic_energy_percent": {"O": 97}}], "zero_point_energy_meV_per_atom": 45.7, "vibrational_free_energy_meV_per_atom": {"50 K": 45, "100 K": 42, "200 K": 27, "298 K": 3, "600 K": -111, "1000 K": -320}, "vibrational_entropy_J_per_K_mol_atoms": {"50 K": 2.8, "100 K": 8.8, "200 K": 19.5, "298 K": 27.6, "600 K": 43.7, "1000 K": 56.1}, "isochoric_heat_capacity_J_per_K_mol_atoms": {"50 K": 5.8, "100 K": 11.8, "200 K": 18.8, "298 K": 21.6, "600 K": 24.0, "1000 K": 24.6}, "isochoric_specific_heat_at_298_K_J_per_g_K": 0.302, "mean_on_site_force_constant_N_per_m": {"Rb": 58, "Tm": 238, "O": 136}, "rms_displacement_along_one_axis_at_298_K_Å": {"Rb": 0.101, "Tm": 0.064, "O": 0.078}, "rms_displacement_along_one_axis_at_0_K_Å": {"Rb": 0.046, "Tm": 0.029, "O": 0.056}, "rms_displacement_by_axis_at_298_K_Å": {"Rb": {"c": 0.099, "perpendicular to c": 0.103}, "Tm": {"c": 0.072, "perpendicular to c": 0.06}, "O": {"c": 0.081, "perpendicular to c": 0.076}}}, "structure": {"cell": {"a": 3.413, "c": 19.455}, "sites": [["Rb", "3a", 0, 0, 0], ["Tm", "3b", 0, 0, 0.5], ["O", "6c", 0, 0, 0.2244]], "relaxed_in": "r²SCAN", "starting_structure": "a measured one from the Crystallography Open Database"}, "ground_state": {"method": "r²SCAN", "program": "our DFT code", "energy_above_hull_meV_per_atom": 0, "magnetic_order_without_4f_moments": "none"}, "notes_on_the_results": {"notes": ["The zone's boundary is listed only where a wave doubles the cell. The softest mode there has 88% of its kinetic energy on Tm and 12% on O, and moves the atoms mostly perpendicular to c. Tm moves furthest."]}, "run_times": {"this_property": ["Our DFT code, r²SCAN single point, 34 runs: from 7 s (4 atoms, 256 k-points) to 34 s (16 atoms, 64 k-points) on 4 vCPUs (AMD EPYC), summing to 12 min.", "Our DFT code, r²SCAN DFPT permittivity and Born charges with their ground state (4 atoms, 196 k-points, 256-point k-mesh for the field's response in a reduced basis, 672-point k-mesh for the sum of the electric susceptibility): 91 s on 4 vCPUs (AMD EPYC).", "phonopy, phonon spectrum and thermal properties from given force constants (4 atoms): 2 s on 4 vCPUs (AMD EPYC).", "phonopy, phonon density of states from given force constants (4 atoms): 1 s on 4 vCPUs (AMD EPYC).", "phonopy, phonon dispersion from given force constants (4 atoms): 1 s on 4 vCPUs (AMD EPYC).", "Together these used 53 vCPU-minutes."]}}